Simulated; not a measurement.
{"formula": "La2MgPd3Si4", "space_group": "P-4m2", "property": "relaxed structure and formation energy", "method": {"name": "r²SCAN", "program": "dft", "known_error": "On alloys and other crystals with few anions or none in our tests, it missed measured formation enthalpies by 0.05 eV per atom and volumes by 1.5% on average. Its competing phases and elements may have used any of our builds. Put on one zero, their energies agreed within 0.13 meV per atom in nine of ten, but about one magnetic run in fifty ended in another state."}, "notes": ["A learned potential took the relaxation's first steps, and DFT finished it. No distortion of lower symmetry was looked for, except any that an order of spins or orbitals brings, so the crystal may be unstable against one.", "The hull is built from a list of measured and predicted phases of these elements, in the same method. Most of those were relaxed by a learned potential and then loosely by DFT, which in a few left the potential's cell as it was.", "In our tests the cohesive energies of 22 transition metals missed by 0.4 eV per atom on average, and a compound carries its elements' errors in proportion.", "The states at the Fermi level are averaged over about 0.1 eV.", "A label such as Pd1 counts that element's sites, in the structure's order.", "Our list of phases has no other structure of this formula, so none was compared."], "values": {"formation_energy_eV_per_atom": -0.843, "energy_above_hull_meV_per_atom": 37, "cohesive_energy_eV_per_atom": 4.9, "band_gap_eV": 0.0, "states_at_fermi_level_per_eV_per_atom": 0.35, "unenhanced_sommerfeld_coefficient_mJ_per_K2_per_mol_of_atoms": 0.82, "density_g_per_cm3": 6.42, "volume_Å3_per_atom": 18.99, "magnetic_order": "none", "dimensions_of_bonding": 3, "is_polar": false, "nearest_neighbours_Å": {"Pd–Si": 2.45, "Mg–Si": 2.63, "La–Si": 3.24}, "neighbours": {"La": "8 Si (4 at 3.24 and 4 at 3.29 Å), 6 Pd (4 at 3.29 and 2 at 3.45 Å) and 2 Mg at 3.45 Å", "Mg": "4 Si at 2.63 Å, 4 Pd at 3.02 Å and 4 La at 3.45 Å", "Pd1": "4 Si at 2.63 Å, 4 Mg at 3.02 Å and 4 La at 3.45 Å", "Pd2": "5 Si (4 at 2.45 and 1 at 2.49 Å) and 4 La at 3.29 Å", "Si1 and Si2": "4 Pd at 2.45 Å, 4 Si at 3.02 Å and 4 La at 3.29 Å", "Si3": "3 Pd (1 at 2.49 and 2 at 2.63 Å), 2 Mg at 2.63 Å and 4 La at 3.24 Å"}, "shortest_distances_of_other_pairs_Å": {"Pd–Pd": 3.85}, "lowest_mixture_of_other_formulas": [{"formula": "La2PdSi3", "space_group": "P6/mmm", "share_of_atoms": 0.4, "formation_energy_eV_per_atom": -0.984, "structure_is_by_analogy": true}, {"formula": "LaPd2Si2", "space_group": "I4/mmm", "share_of_atoms": 0.333, "formation_energy_eV_per_atom": -0.958, "structure_is_from": "the Materials Project"}, {"formula": "Mg4Pd4Si3", "space_group": "C2/c", "share_of_atoms": 0.244, "formation_energy_eV_per_atom": -0.617, "structure_is_by_analogy": true}, {"formula": "MgPd", "space_group": "Pm-3m", "share_of_atoms": 0.022, "formation_energy_eV_per_atom": -0.717, "structure_is_from": "the Materials Project"}], "energy_above_that_mixture_meV_per_atom": 37}, "structure": {"cell": {"a": 4.267, "c": 10.43}, "sites": [["La", "2g", 0, 0.5, 0.2599], ["Mg", "1a", 0, 0, 0], ["Pd", "1b", 0.5, 0.5, 0], ["Pd", "2g", 0, 0.5, 0.6146], ["Si", "1c", 0.5, 0.5, 0.5], ["Si", "1d", 0, 0, 0.5], ["Si", "2g", 0, 0.5, 0.8529]], "relaxed_in": "r²SCAN", "before_relaxation": {"source": "a calculated one from the Alexandria database", "space_group": "P-4m2", "cell": {"a": 4.286, "c": 10.431}, "sites": [["La", "2g", 0, 0.5, 0.2594], ["Mg", "1a", 0, 0, 0], ["Pd", "1b", 0.5, 0.5, 0], ["Pd", "2g", 0, 0.5, 0.6151], ["Si", "1c", 0.5, 0.5, 0.5], ["Si", "1d", 0, 0, 0.5], ["Si", "2g", 0, 0.5, 0.8523]]}}, "notes_on_the_results": {"notes": ["The formation energy is relative to double hcp La, hcp Mg, fcc Pd (ferromagnetic in r²SCAN, unlike the real metal; the moments lower that metal by about 10 meV per Pd atom) and diamond Si.", "No lower state came from starting with parallel or opposed spins."]}, "run_times": {"relaxation_and_ground_state": ["The learned potential PET-MAD, first guess at the structure, which DFT may not use (10 atoms): 12 s on 4 vCPUs (AMD EPYC).", "r²SCAN single point, 9 runs (10 atoms): from 12 s (192 k-points, light settings) to 32 s (192 k-points, spin-polarised, light settings) on 4 vCPUs, summing to 3.0 min.", "r²SCAN single point, 3 runs (20 atoms, spin-polarised, light settings): from 9 s (98 k-points) to 21 s (96 k-points) on 16 vCPUs (AMD EPYC), summing to 42 s.", "r²SCAN relaxation (10 atoms, 196 k-points, 4 steps): 23 s on 4 vCPUs (AMD EPYC).", "r²SCAN single point with band energies (10 atoms, 256 k-points, bands at 126 k-points): 12 s on 16 vCPUs (AMD EPYC).", "Together these used 29 vCPU-minutes."]}}